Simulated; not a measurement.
{"formula": "Ba6PtAs2", "space_group": "C2/m", "property": "Bader charges", "method": {"name": "r²SCAN+rVV10, with Bader's analysis of the density", "program": "our DFT code", "known_error": "In our tests on over 100 crystals, our DFT code's and VASP's mean charges of an element differed by 0.01 e in the median, and by about 0.3 e at most, in perchlorates, where our DFT code's match a calculation with all the electrons."}, "notes": ["Sites are numbered by element in the order of the structure's list, and are given only where an element's atoms differ by 0.05 e or more.", "A Bader charge is not an oxidation state: in a salt it's usually smaller, and in an alloy it also counts how the atoms share the space.", "Our own script averages the atoms' charges, and gives any maximum of the density on a bond between two like atoms of a non-metal or metalloid to those atoms.", "Electrons between the atoms, as in an electride, count as an atom's unless the density has a maximum there.", "The values leave out spin–orbit coupling."], "caution": "The crystal's structure or ground state is in some doubt; see the notes after the results.", "values": {"mean_charges_e": {"Ba": 0.92, "Pt": -1.78, "As": -1.88}, "charges_of_unlike_sites_e": {"Ba1": 0.92, "Ba2": 1.09, "Ba3": 0.76}, "mean_basin_volumes_Å3": {"Ba": 50.6, "Pt": 48.0, "As": 48.2}}, "structure": {"cell": {"a": 20.741, "b": 4.678, "c": 9.543, "beta": 104.7}, "sites": [["Ba", "4i", 0.1552, 0, 0.0984], ["Ba", "4i", 0.1725, 0, 0.5711], ["Ba", "4i", 0.4932, 0, 0.7702], ["Pt", "2a", 0, 0, 0], ["As", "4i", 0.3337, 0, 0.6649]], "relaxed_in": "r²SCAN+rVV10", "starting_structure": "a calculated one from the Alexandria database"}, "ground_state": {"method": "r²SCAN+rVV10", "program": "our DFT code", "energy_above_hull_meV_per_atom": 84, "magnetic_order": "none", "kind_of_order_is_decided_in_this_method": false}, "notes_on_the_results": {"notes": ["The remaining notes are on the crystal's structure and ground state.", "A rougher run with a net moment of 1 μB held in the primitive cell lay 5.1 meV per atom lower, so a state with moments probably lies lower."]}, "run_times": {"this_property": ["Our DFT code, r²SCAN+rVV10 single point with Bader charges (9 atoms, 240 k-points): 25 s on 16 vCPUs (Intel Xeon)."]}}